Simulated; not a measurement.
{"material": "amorphous SiO₂/largely crystalline HfO₂ with an oxide layer of 50% Cs and 50% Tl", "family": "dipole layers between amorphous silica and largely crystalline hafnia", "design": {"dopant": "Tl", "codopant": "Cs", "share": 50}, "added_cations_1e14_per_cm2": {"Cs": 3.63, "Tl": 3.63}, "method": "Learned potentials made this structure. NEP89 quenched the two films, and PET-MAD relaxed them, and then, with every mass set to 25 u, melted the middle of the stack at 5000 K, held it at 3200 K for 4.5 ps, cooled it to 1400 K in 9 ps and then to 100 K, and relaxed it. r²SCAN at 500 eV (PAW, Γ point, dipole correction) then relaxed it for up to 12 steps, towards 0.12 eV/Å. Atoms tagged 0 stayed where the potentials put them, and those tagged 2 moved as one body. The undoped stacks' and crystalline oxides' values were calculated beforehand in the DFT code, with the same PAW files. A threshold shift is the vacuum step of a blank, which is the same stack with a layer of HfO₂, less this stack's.", "check_against_measurements": "This method missed its check: for six elements, differences between mean shifts were 0.32 V off, where 0.25 was allowed and predicting no change gives 0.44. That supports a large change's direction, and not its size. The other quantities are unchecked. No measured shift was compared for Cs. No measured shift was compared for Tl.", "limits": "There is no silicon channel, gate metal or fixed charge, and the layer was put at the interface by hand. The potentials have no explicit long-range electrostatics. PET-MAD's energies favour large dipoles more than r²SCAN's do, so it probably exaggerates differences between layers. The slab's free faces can set its gap. The melt's height is fixed by an assumed volume for each oxide, which the added thickness mostly repeats.", "note": "This is one small glass. Its step scatters from glass to glass by 0.6 to 1.2 V, depending on the layer, so only the mean of many is a prediction. A state's shares are as the DFT code divides it among the atoms, and another division would give other shares.", "zero_of_the_shifts": "The blank only adds HfO₂ to HfO₂, which should shift nothing, yet its vacuum step lies 0.26 ± 0.05 V from that of the stack with no layer, for an unknown cause. So the zero of these shifts is unsure by about that much, and those from the blank were mostly more negative than the measured ones.", "threshold_shift_of_all_cells_V": {"mean": -1.722, "standard_error": 0.103, "cells": 122, "mean_from_the_stack_with_no_layer": -1.457}, "r2SCAN": {"vacuum_step_hafnia_less_silica_eV": -0.426, "slab_gap_eV": 3.185, "highest_filled_state_shares": {"Si": 0.01, "O": 0.76, "Hf": 0.04, "Cs": 0.01, "Tl": 0.18}, "lowest_empty_state_shares": {"Si": 0.0, "O": 0.45, "Hf": 0.55, "Cs": 0.0, "Tl": 0.0}, "threshold_shift_V": -0.735, "largest_force_left_eV_per_angstrom": 0.325, "dopants": {"Cs": {"effective_coordination_number": 5.68, "oxygen_bond_angstrom": 3.151, "share_of_its_oxygens_on_Si": 0.64, "share_of_its_oxygens_on_Hf": 0.4}, "Tl": {"effective_coordination_number": 3.5, "oxygen_bond_angstrom": 2.646, "share_of_its_oxygens_on_Si": 0.31, "share_of_its_oxygens_on_Hf": 0.77}}, "Si_O_Si_bridges": 46, "oxygens_on_one_Si": 4, "O_O_bonds": 0}, "structure_from_the_learned_potentials": {"cell_angstrom": [10.5, 10.5, 30.0], "elements": "Si Si O O Si O Si O Si Si O O O O O O Si O O Si O O Si O O O O O Si O O O O Si O O Si Si O O Si O Si Si O O Si Si O O O O O O Si O O O O O O O Si O O Si O Si Si O O Si O O O O O O Hf O Hf O O O Hf O O O O O O O Hf O O Hf O O O Hf O Hf Hf Hf Hf O Hf O Hf Hf O Hf O O O O O Hf O O Hf Hf O O Hf Hf O O O O O O O O O Hf Hf O O O Hf O Hf Hf Cs O O Tl O Cs Cs Tl Cs Tl Tl O", "tags": "010100001110000111011110010011111110011000011100010101100011100111101110222111122111211111221222111121221221211221212112212121111211122211211112111111111111", "positions_angstrom": [[4.026, 0.804, 6.122], [9.04, 4.144, 10.831], [7.85, 9.579, 5.276], [7.755, 6.797, 9.698], [6.425, 9.243, 6.034], [7.815, 1.216, 8.49], [9.622, 6.257, 5.951], [5.628, 2.714, 8.769], [4.895, 7.802, 10.853], [2.859, 2.476, 10.649], [1.449, 5.489, 11.804], [0.784, 2.546, 5.431], [5.471, 4.987, 5.482], [0.204, 5.222, 5.251], [9.85, 6.064, 7.57], [5.274, 7.642, 9.279], [6.919, 2.051, 9.544], [1.794, 9.97, 9.564], [6.724, 6.075, 7.543], [6.348, 6.465, 9.001], [10.007, 4.605, 9.619], [3.669, 3.821, 10.222], [1.014, 4.083, 12.526], [9.876, 7.841, 5.604], [8.093, 5.905, 5.442], [4.812, 9.365, 11.21], [2.8, 4.302, 5.37], [1.184, 4.244, 7.444], [7.697, 6.758, 11.308], [6.349, 1.047, 10.673], [1.634, 6.109, 9.236], [2.145, 1.987, 9.29], [5.869, 8.866, 14.444], [4.744, 4.036, 9.04], [5.712, 5.144, 9.696], [3.598, 0.368, 7.655], [8.024, 10.09, 8.399], [1.925, 6.617, 10.761], [3.493, 7.013, 11.104], [4.524, 2.376, 5.966], [1.084, 0.961, 5.734], [5.212, 10.276, 5.65], [9.383, 9.387, 5.846], [8.661, 9.406, 11.417], [10.018, 3.58, 11.982], [3.882, 1.36, 11.158], [1.238, 4.073, 5.832], [2.177, 0.593, 8.444], [4.113, 4.438, 7.623], [5.454, 0.564, 13.11], [6.049, 7.687, 5.635], [1.058, 7.942, 11.008], [2.629, 0.649, 5.253], [8.057, 9.516, 9.912], [6.673, 10.195, 13.899], [6.734, 9.429, 7.636], [9.28, 9.691, 7.451], [1.032, 0.646, 7.322], [7.903, 3.114, 10.293], [1.954, 2.89, 11.895], [8.746, 7.831, 11.869], [10.432, 10.447, 5.153], [4.257, 4.004, 6.065], [7.743, 10.008, 12.598], [8.176, 5.266, 11.697], [1.194, 9.572, 11.052], [10.126, 10.076, 11.295], [0.467, 5.274, 8.464], [5.12, 0.427, 11.537], [6.131, 7.097, 11.717], [2.011, 10.07, 12.305], [6.55, 6.152, 5.949], [5.552, 9.908, 24.035], [8.018, 8.489, 22.693], [3.002, 10.032, 24.149], [4.531, 5.936, 14.745], [7.022, 6.442, 20.469], [0.193, 1.379, 22.139], [7.278, 6.616, 18.264], [0.025, 10.06, 24.192], [9.854, 1.486, 23.839], [8.886, 8.105, 18.402], [9.362, 9.844, 20.296], [1.25, 8.443, 18.553], [9.62, 4.823, 23.706], [7.096, 6.816, 16.283], [1.509, 6.706, 20.411], [4.331, 2.74, 19.802], [9.528, 0.731, 18.178], [0.33, 4.78, 22.063], [3.113, 6.69, 24.076], [8.042, 4.637, 22.522], [2.809, 1.338, 19.702], [0.617, 3.148, 23.985], [8.486, 6.515, 24.166], [6.773, 10.094, 22.466], [6.781, 10.197, 20.466], [5.465, 5.717, 18.204], [5.358, 5.226, 22.037], [0.96, 4.81, 19.623], [5.581, 1.433, 22.23], [4.843, 5.026, 19.931], [4.257, 8.372, 23.587], [1.946, 3.144, 22.46], [8.022, 9.961, 18.772], [2.769, 8.399, 22.173], [1.658, 10.095, 22.542], [8.29, 2.112, 20.591], [4.308, 1.186, 23.84], [10.133, 1.407, 20.04], [9.677, 6.021, 20.032], [9.679, 8.164, 23.744], [0.426, 6.575, 24.048], [5.484, 8.455, 21.931], [2.847, 4.937, 22.232], [1.59, 2.866, 20.456], [5.834, 1.876, 24.847], [6.11, 1.773, 20.05], [10.012, 3.386, 19.296], [8.704, 3.095, 24.548], [6.983, 6.464, 22.649], [8.4, 4.355, 20.121], [8.092, 1.005, 23.118], [2.108, 1.319, 17.951], [4.376, 5.073, 23.741], [5.294, 7.342, 15.731], [7.372, 0.553, 15.008], [4.347, 0.027, 19.672], [0.238, 8.298, 22.093], [3.533, 3.15, 23.91], [1.111, 5.704, 17.807], [6.789, 1.141, 18.3], [4.076, 7.158, 19.886], [5.605, 6.902, 24.023], [2.787, 1.281, 22.318], [1.74, 6.599, 22.478], [2.628, 6.97, 18.423], [1.438, 0.015, 20.505], [6.065, 4.428, 24.527], [6.482, 3.756, 20.139], [5.171, 8.775, 19.935], [6.356, 8.641, 18.362], [10.34, 8.001, 19.89], [6.894, 2.942, 23.608], [5.485, 4.036, 12.969], [2.979, 4.94, 19.195], [1.057, 4.146, 14.089], [8.262, 2.556, 16.802], [3.718, 7.781, 16.948], [9.827, 6.258, 15.462], [4.63, 0.705, 16.436], [2.846, 8.523, 13.825], [10.181, 1.214, 13.884], [0.917, 10.124, 16.88], [2.842, 4.347, 15.978], [8.096, 4.832, 18.236]]}, "structure_after_r2SCAN": {"cell_angstrom": [10.5, 10.5, 30.0], "elements": "Si Si O O Si O Si O Si Si O O O O O O Si O O Si O O Si O O O O O Si O O O O Si O O Si Si O O Si O Si Si O O Si Si O O O O O O Si O O O O O O O Si O O Si O Si Si O O Si O O O O O O Hf O Hf O O O Hf O O O O O O O Hf O O Hf O O O Hf O Hf Hf Hf Hf O Hf O Hf Hf O Hf O O O O O Hf O O Hf Hf O O Hf Hf O O O O O O O O O Hf Hf O O O Hf O Hf Hf Cs O O Tl O Cs Cs Tl Cs Tl Tl O", "tags": "010100001110000111011110010011111110011000011100010101100011100111101110222111122111211111221222111121221221211221212112212121111211122211211112111111111111", "positions_angstrom": [[4.026, 0.804, 6.122], [9.039, 4.162, 10.832], [7.85, 9.579, 5.276], [7.76, 6.83, 9.685], [6.425, 9.243, 6.034], [7.815, 1.216, 8.49], [9.622, 6.257, 5.951], [5.628, 2.714, 8.769], [4.895, 7.822, 10.823], [2.851, 2.486, 10.644], [1.456, 5.478, 11.779], [0.784, 2.546, 5.431], [5.471, 4.987, 5.482], [0.204, 5.222, 5.251], [9.85, 6.064, 7.57], [5.277, 7.65, 9.252], [6.927, 2.063, 9.539], [1.875, 9.952, 9.557], [6.724, 6.075, 7.543], [6.355, 6.471, 9.002], [10.011, 4.606, 9.613], [3.66, 3.831, 10.212], [1.004, 4.087, 12.532], [9.876, 7.841, 5.604], [8.093, 5.905, 5.442], [4.817, 9.385, 11.174], [2.8, 4.302, 5.37], [1.184, 4.244, 7.444], [7.717, 6.812, 11.298], [6.35, 1.035, 10.628], [1.639, 6.111, 9.219], [2.14, 1.99, 9.28], [6.299, 9.046, 14.427], [4.748, 4.037, 9.044], [5.716, 5.15, 9.692], [3.598, 0.368, 7.655], [8.024, 10.09, 8.399], [1.944, 6.61, 10.752], [3.519, 6.995, 11.076], [4.524, 2.376, 5.966], [1.084, 0.961, 5.734], [5.212, 10.276, 5.65], [9.383, 9.387, 5.846], [8.765, 9.457, 11.373], [10.0, 3.591, 11.988], [3.887, 1.383, 11.149], [1.238, 4.073, 5.832], [2.177, 0.593, 8.444], [4.113, 4.438, 7.623], [5.506, 0.585, 13.064], [6.049, 7.687, 5.635], [1.092, 7.938, 10.995], [2.629, 0.649, 5.253], [8.106, 9.513, 9.892], [6.892, 10.422, 13.804], [6.734, 9.429, 7.636], [9.28, 9.691, 7.451], [1.032, 0.646, 7.322], [7.897, 3.138, 10.283], [1.92, 2.888, 11.869], [8.761, 7.888, 11.863], [10.432, 10.447, 5.153], [4.257, 4.004, 6.065], [7.907, 10.198, 12.5], [8.188, 5.314, 11.671], [1.299, 9.559, 11.067], [10.234, 10.092, 11.229], [0.467, 5.274, 8.464], [5.127, 0.449, 11.506], [6.142, 7.141, 11.693], [2.11, 10.037, 12.321], [6.55, 6.152, 5.949], [6.439, 11.198, 24.01], [8.905, 9.779, 22.667], [3.889, 11.322, 24.123], [5.519, 6.107, 15.262], [7.867, 7.727, 20.433], [1.083, 2.69, 22.119], [8.419, 7.927, 18.223], [0.912, 11.35, 24.166], [10.741, 2.775, 23.813], [9.881, 9.467, 18.336], [10.241, 11.149, 20.286], [2.193, 9.752, 18.517], [10.508, 6.113, 23.68], [8.178, 7.913, 16.287], [2.395, 7.978, 20.389], [5.249, 3.967, 19.823], [10.421, 2.057, 18.169], [1.194, 6.072, 22.008], [4.0, 7.979, 24.051], [8.929, 5.927, 22.496], [3.74, 2.595, 19.695], [1.504, 4.438, 23.96], [9.374, 7.805, 24.141], [7.66, 11.383, 22.44], [7.652, 11.497, 20.441], [6.471, 7.03, 18.088], [6.242, 6.5, 21.998], [1.87, 6.078, 19.654], [6.469, 2.723, 22.204], [5.792, 6.352, 19.865], [5.144, 9.661, 23.561], [2.834, 4.434, 22.434], [8.92, 11.262, 18.758], [3.657, 9.688, 22.147], [2.545, 11.385, 22.517], [9.173, 3.416, 20.592], [5.196, 2.475, 23.814], [11.042, 2.699, 20.033], [10.509, 7.379, 19.967], [10.566, 9.454, 23.718], [1.314, 7.865, 24.022], [6.379, 9.726, 21.917], [3.734, 6.226, 22.206], [2.511, 4.14, 20.435], [6.722, 3.165, 24.822], [7.051, 3.082, 20.029], [10.92, 4.677, 19.333], [9.591, 4.385, 24.522], [7.87, 7.753, 22.623], [9.307, 5.641, 20.141], [8.98, 2.295, 23.092], [3.047, 2.716, 17.937], [5.263, 6.362, 23.715], [6.176, 7.704, 16.034], [7.553, 0.965, 14.769], [5.144, 1.145, 19.618], [1.124, 9.582, 22.065], [4.42, 4.439, 23.884], [1.938, 6.921, 17.822], [7.667, 2.411, 18.27], [4.985, 8.4, 19.771], [6.492, 8.191, 23.998], [3.674, 2.57, 22.292], [2.627, 7.889, 22.453], [3.461, 8.191, 18.352], [2.295, 1.311, 20.477], [6.952, 5.718, 24.502], [7.385, 5.066, 20.073], [6.108, 9.988, 19.923], [7.33, 9.864, 18.375], [11.286, 9.339, 19.859], [7.781, 4.232, 23.582], [5.46, 4.256, 13.112], [3.911, 6.184, 19.128], [1.074, 4.184, 14.085], [9.08, 3.934, 16.805], [4.487, 8.655, 16.753], [10.642, 6.92, 15.083], [5.456, 1.346, 16.511], [3.535, 8.853, 13.968], [10.272, 1.23, 13.878], [1.801, 11.534, 16.838], [3.398, 5.01, 16.427], [9.011, 6.031, 18.234]]}, "run_times": ["melt and quench of 2 cells with the learned potential PET-MAD, 64 runs (156 atoms): 1,880 to 4,487 s each on 4 vCPUs (AMD EPYC, Intel Xeon).", "r²SCAN relaxation, 124 runs (156 atoms): 123 to 1,184 s each on 16 vCPUs (AMD EPYC, Intel Xeon).", "HSE06 single point, 4 runs (156 atoms): 455 to 1,571 s each on 16 vCPUs (AMD EPYC, Intel Xeon)."]}